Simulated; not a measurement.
{"formula": "LaNi", "space_group": "Cmcm", "property": "orbital make-up of the electronic states", "method": {"name": "r²SCAN, with Löwdin's projections of the states", "program": "our DFT code", "known_error": "In our tests on 61 crystals, our DFT code and VASP agreed within 0.05 eV on a centre and 1 point on a share nine times in ten, but another choice of orbitals often changes a share by 10 to 60% of itself, and typically moves a centre by 0.1 eV, or by 0.3 for an early metal's d and 0.7 for a metal's p."}, "notes": ["Our DFT code projects the states on free atoms' orbitals, made orthogonal by Löwdin's method, and our own script averages over energy, so counts and shares are approximate.", "A shell's centre is the mean energy of the middle 80% of its filled states, over all its element's atoms, and its marks are the means around their 10% and 90% points. Its count includes its share of the bonds, so a formally empty shell has one too.", "Energies are from the Fermi level, and states are counted down to −12 eV, or −17 for La 5d. A shell may have gaps between its marks, so its centre is a mean and needn't be a level. Weight in a distant band can pull a mark far out, and the centre too.", "Densities of states are of both spins, and are converged to about 5%, except beside narrow peaks and in dips. Those at the Fermi level are averaged over about 0.1 eV, so beside a steep edge they take in its tail.", "The rest of the states lies in shells that aren't named, such as most elements' outer s, or in no orbital, as between the atoms. Most metals' empty p shells aren't projected on, so their neighbours' counts and shares take in part of that weight.", "The d shell of La is wide enough to take in part of the neighbours' states, so its weight in the filled states and at the Fermi level can be too high.", "The f shell of La is empty in the free atom, so its count is mixed in from other states, and its weight in the filled states and at the Fermi level depends much on the projection."], "structure": {"cell": {"a": 3.82, "b": 11.039, "c": 4.315}, "sites": [["La", "4c", 0, 0.1327, 0.25], ["Ni", "4c", 0, 0.4273, 0.25]], "relaxed_in": "r²SCAN", "starting_structure": "a calculated one from the Materials Project"}, "values": {"filled_shells": {"La 5d": {"electrons_per_atom": 2.4, "centre_eV": -1.98, "lower_mark_eV": -3.6, "upper_mark_eV": -0.3}, "La 4f": {"electrons_per_atom": 0.2, "centre_eV": -1.55, "lower_mark_eV": -2.8, "upper_mark_eV": -0.3}, "Ni 3d": {"electrons_per_atom": 8.9, "centre_eV": -1.81, "lower_mark_eV": -2.5, "upper_mark_eV": -1.2}}, "states_at_the_fermi_level_per_eV_per_atom": 0.79, "mean_states_per_eV_per_atom_in_ranges_from_the_fermi_level": {"−1.5 to 0 eV": 1.37, "−0.3 to 0 eV": 0.78, "0 to 0.3 eV": 0.91, "0 to 1.5 eV": 1.04}, "shares_at_the_fermi_level_percent": {"La 5d": 57, "Ni 3d": 19, "La 4f": 5, "the rest": 19}, "states_at_the_fermi_level_per_eV_per_atom_of_its_element": {"La 5d": 0.9, "La 4f": 0.084, "Ni 3d": 0.31}}, "ground_state": {"method": "r²SCAN", "program": "our DFT code", "energy_above_hull_meV_per_atom": 0, "magnetic_order": "none"}, "notes_on_the_results": {"notes": ["Within 1.5 eV of the Fermi level the density of states, per eV and atom and averaged over about 0.1 eV, is highest (4.13) at the lower end of that range. Within 1.5 eV of the Fermi level it is lowest (0.27) at −0.75 eV."]}, "run_times": {"this_property": ["Our DFT code, r²SCAN single point with density of states (4 atoms, 800 k-points, 4,860-point k-mesh for the density of states): 23 s on 16 vCPUs (AMD EPYC)."]}}